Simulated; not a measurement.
{"formula": "Ba2MgSi2O7", "space_group": "P-42_1m", "property": "Seebeck coefficient against doping and temperature", "of": {"carriers": "electrons"}, "method": {"name": "Boltzmann equation at a constant relaxation time, on HSE06's bands with spin–orbit coupling, as our own script fitted them to its levels and r²SCAN's", "program": "The DFT code and BoltzTraP2 26.3.1", "known_error": "In our only tests with gaps over 1 eV in r²SCAN, on three oxides and TiCoSb, whose gaps reach 2.2 eV, it fell short of all 14 measured coefficients, typically by a third. Our checks add no k-points between the lines that a note describes, so a value can occasionally be off by several times what they show, above all where many bands cross near an edge, as in a supercell."}, "notes": ["Each mass is that of one parabolic band with as many electrons and the same conductivity or Seebeck coefficient.", "The values without an axis are for grains of all orientations side by side.", "While one sign of carrier conducts, the coefficient depends on how the relaxation time changes with energy, and not on its length. The second set of values has scattering in proportion to the density of states, which in doped crystals missed measurements by more, nearly always falling short, and sometimes had the wrong sign.", "The highest power factor is sought among the dopings of 10¹⁷ to 10²¹ per cm³ that give the coefficient the carriers' own sign, and leave the Fermi level within 0.5 eV of the gap.", "Doping only moves the Fermi level in the static crystal's bands, which is crude at 10²¹ per cm³. Phonon drag and polarons are left out, and whether the crystal can be so doped or so heated isn't calculated.", "The remaining notes are on the crystal's structure and ground state.", "The gap in r²SCAN is typically 20 to 30% too narrow, by our tests."], "values": {"net_doping_per_cm3": [1e+18, 1e+19, 1e+20, 1e+21], "seebeck_coefficient_microvolt_per_K": {"300 K": [-397, -207, -66, null], "600 K": [-487, -292, -120, null], "900 K": [-541, -344, -162, null]}, "seebeck_coefficient_with_scattering_by_density_of_states_microvolt_per_K": {"300 K": [-352, -166, null, null], "600 K": [-439, -245, null, null], "900 K": [-490, -294, -116, null]}, "seebeck_coefficient_by_axis_microvolt_per_K": {"a": {"300 K": [-397, -207, -66, null], "600 K": [-488, -293, -121, null], "900 K": [-543, -346, -164, null]}, "c": {"300 K": [-396, -206, -64, null], "600 K": [-485, -290, -117, null], "900 K": [-536, -340, -156, null]}}, "conductivity_over_relaxation_time_1e18_per_ohm_m_s": {"300 K": [0.059, 0.58, 5.5, null], "600 K": [0.057, 0.56, 5.4, null], "900 K": [0.055, 0.54, 5.2, null]}, "conductivity_over_relaxation_time_by_axis_1e18_per_ohm_m_s": {"a": {"300 K": [0.062, 0.62, 5.9, null], "600 K": [0.06, 0.6, 5.8, null], "900 K": [0.058, 0.58, 5.6, null]}, "c": {"300 K": [0.052, 0.51, 4.8, null], "600 K": [0.05, 0.49, 4.6, null], "900 K": [0.047, 0.47, 4.4, null]}}, "fermi_level_above_the_conduction_band_bottom_eV": {"300 K": [-0.05, 0.02, 0.16, null], "600 K": [-0.16, -0.04, 0.14, null], "900 K": [-0.29, -0.11, 0.12, null]}, "conductivity_mass_in_electron_masses": {"300 K": [0.48, 0.48, 0.51, null], "600 K": [0.5, 0.5, 0.52, null], "900 K": [0.52, 0.52, 0.54, null]}, "seebeck_mass_in_electron_masses": {"300 K": [0.47, 0.47, 0.48, null], "600 K": [0.48, 0.48, 0.48, null], "900 K": [0.48, 0.48, 0.49, null]}, "highest_power_factor_over_relaxation_time_1e10_W_per_m_K2_s": {"300 K": 2.8, "600 K": 7.8, "900 K": 14}, "doping_at_that_power_factor_per_cm3": {"300 K": 3e+19, "600 K": 8e+19, "900 K": 1e+20}, "seebeck_coefficient_at_that_power_factor_microvolt_per_K": {"300 K": -135, "600 K": -134, "900 K": -138}, "gap_of_these_bands_eV": 6.26}, "structure": {"cell": {"a": 8.214, "c": 5.424}, "sites": [["Ba", "4e", 0.1648, 0.6648, 0.4899], ["Mg", "2a", 0, 0, 0], ["Si", "4e", 0.3629, 0.8629, 0.0448], ["O", "2c", 0, 0.5, 0.8616], ["O", "4e", 0.3593, 0.8593, 0.7487], ["O", "8f", 0.0778, 0.1944, 0.8226]], "relaxed_in": "r²SCAN", "starting_structure": "a calculated one from the Materials Project"}, "ground_state": {"method": "r²SCAN", "program": "dft", "energy_above_hull_meV_per_atom": 0, "magnetic_order": "none"}, "notes_on_the_results": {"notes": ["The bands are r²SCAN's, corrected by a fit to HSE06's own levels at 36 k-points. Near the edges the fit misses a point that is left out of it by about 2 meV, on average.", "The bands have a gap of 6.26 eV, against a gap of 5.20 eV in r²SCAN with spin–orbit coupling.", "Within 0.3 eV of their bottom, the conduction bands have minima at Γ (one valley).", "The sums count the calculated bands' states within 1.2 eV of the band edges, with BoltzTraP2's limit on the Fermi function's argument (fd._FD_XMAX) set to 60. For the second set, our script finds the mean squared velocity at each energy in bins of 0.005 meV, on up to eight randomly shifted k-meshes.", "BoltzTraP2 interpolated the bands from 202 k-points that symmetry leaves distinct, and misses further points near the edges by about 3 meV. The crystal's lattice planes lie up to 8.2 Å apart, so each k-point near a band edge was put on a line of 20 across the zone, at right angles to those planes. As a check, the sums were repeated with lines of half as many, with other random shifts. That changes the given tables of Seebeck coefficients and conductivities by 5% or less, with a coefficient's size taken as at least 86 μV/K and at most 500. Any that it changes by over 5%, or doesn't give, is null, as is an axis's coefficient wherever its conductivity is. So is any mass or power factor that rests on one, or itself changes by over 10%, or whose best doping isn't settled.", "A Seebeck coefficient is also null where the Fermi level would lie over 0.5 eV beyond the gap, which wasn't calculated."]}, "run_times": {"this_property": ["r²SCAN+SOC single point with band energies, 5 runs (24 atoms, 24 k-points): from 26 s (bands at 6 k-points) to 4.1 min (bands at 84 k-points) on 16 vCPUs, summing to 9.5 min.", "Gaussian-process model of a hybrid's correction to the bands, 3 runs: 1 to 2 s each on 4 vCPUs (AMD EPYC), summing to 5 s.", "HSE06+SOC single point with band energies, 3 runs (24 atoms, 12 k-points, light settings): from 2.8 min (bands at 9 k-points) to 3.7 min (bands at 12 k-points) on 32 vCPUs (AMD EPYC), summing to 9.8 min.", "BoltzTraP2, band interpolation and Boltzmann transport, 2 runs (24 atoms, 40 bands): 24 s (97 irreducible k-points) and 31 s (202 irreducible k-points) on 4 vCPUs (AMD EPYC).", "BoltzTraP2, band interpolation and search for valleys (24 atoms, 40 bands, 41 irreducible k-points): 3 s on 4 vCPUs (AMD EPYC).", "Together these used 7.8 vCPU-hours."]}}